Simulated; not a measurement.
{"formula": "Ti4GeN2", "space_group": "Cmcm", "property": "orbital make-up of the electronic states", "method": {"name": "r²SCAN, with Löwdin's projections of the states", "program": "our DFT code", "known_error": "In our tests on 61 crystals, our DFT code and VASP agreed within 0.05 eV on a centre and 1 point on a share nine times in ten, but another choice of orbitals often changes a share by 10 to 60% of itself, and typically moves a centre by 0.1 eV, or by 0.3 for an early metal's d and 0.7 for a metal's p."}, "notes": ["Our DFT code projects the states on free atoms' orbitals, made orthogonal by Löwdin's method, and our own script averages over energy, so counts and shares are approximate.", "A shell's centre is the mean energy of the middle 80% of its filled states, over all its element's atoms, and its marks are the means around their 10% and 90% points. Its count includes its share of the bonds, so a formally empty shell has one too.", "What a shell has below the lowest energy that is counted, as in the 2s bands of N, O and F, is left out, so its count can be short.", "Energies are from the Fermi level, and states are counted down to −12 eV, or −17 for Ge 4s. A shell may have gaps between its marks, so its centre is a mean and needn't be a level. Weight in a distant band can pull a mark far out, and the centre too.", "Densities of states are of both spins, and are converged to about 5%, except beside narrow peaks and in dips. Those at the Fermi level are averaged over about 0.1 eV, so beside a steep edge they take in its tail.", "The rest of the states lies in shells that aren't named, such as most elements' outer s, or in no orbital, as between the atoms. Most metals' empty p shells aren't projected on, so their neighbours' counts and shares take in part of that weight."], "values": {"filled_shells": {"Ti 3d": {"electrons_per_atom": 2.8, "centre_eV": -2.62, "lower_mark_eV": -6.0, "upper_mark_eV": -0.4}, "Ge 4s": {"electrons_per_atom": 1.4, "centre_eV": -9.68, "lower_mark_eV": -10.6, "upper_mark_eV": -6.8}, "Ge 4p": {"electrons_per_atom": 3.2, "centre_eV": -3.43, "lower_mark_eV": -5.8, "upper_mark_eV": -2.0}, "N 2p": {"electrons_per_atom": 4.2, "centre_eV": -5.37, "lower_mark_eV": -6.5, "upper_mark_eV": -4.1}}, "states_at_the_fermi_level_per_eV_per_atom": 0.46, "mean_states_per_eV_per_atom_in_ranges_from_the_fermi_level": {"−1.5 to 0 eV": 0.48, "−0.3 to 0 eV": 0.4, "0 to 0.3 eV": 0.58, "0 to 1.5 eV": 0.68}, "shares_at_the_fermi_level_percent": {"Ti 3d": 90, "Ge 4p": 4, "N 2p": 3, "the rest": 3}, "states_at_the_fermi_level_per_eV_per_atom_of_its_element": {"Ti 3d": 0.72, "Ge 4s": 0.005, "Ge 4p": 0.12, "N 2p": 0.051}}, "structure": {"cell": {"a": 3.183, "b": 10.197, "c": 10.617}, "sites": [["Ti", "4a", 0, 0, 0], ["Ti", "4c", 0, 0.4168, 0.25], ["Ti", "8f", 0, 0.2594, 0.6042], ["Ge", "4c", 0, 0.109, 0.25], ["N", "8f", 0, 0.3658, 0.0612]], "relaxed_in": "r²SCAN", "starting_structure": "a calculated one from the Alexandria database"}, "ground_state": {"method": "r²SCAN", "program": "our DFT code", "energy_above_hull_meV_per_atom": 46, "magnetic_order": "none"}, "notes_on_the_results": {"notes": ["Within 1.5 eV of the Fermi level the density of states, per eV and atom and averaged over about 0.1 eV, is highest (0.99) at +1.15 eV. Within 1.5 eV of the Fermi level it is lowest (0.34) at −0.30 eV."]}, "run_times": {"this_property": ["Our DFT code, r²SCAN single point with density of states (14 atoms, 576 k-points, 3,388-point k-mesh for the density of states): 50 s on 16 vCPUs (AMD EPYC)."]}}